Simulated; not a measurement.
{"formula": "InSnF3", "space_group": "Cmcm", "property": "refractive index and optical absorption", "method": {"name": "r²SCAN+rVV10 by independent particles, moved to HSE06's gap, without excitons, local fields, phonons or spin–orbit coupling", "program": "dft", "known_error": "In our tests on 54 crystals with direct gaps over 1.2 eV, it missed the refractive index measured below the gap by 3% on average, while Abbe numbers were about a quarter too high, and absorption near the edge was often only half the measured."}, "notes": ["Local fields would lower the index and the absorption most for light polarised perpendicular to its layers. In our tests on four layered semiconductors, that index less the one within the layers was 0.2 to 0.6 too high, so a large birefringence may be half the real one, and a small one many times too small or of the wrong sign.", "The onsets share the error of HSE06's gap. In our tests on 31 oxides and halides of Zn, Cd, Ga, In, Ge, Sn or Sb, HSE06's gap was nearly always narrower than the measured one, by 0.55 eV on average.", "Coordinates of k are in the reciprocal axes of the conventional cell.", "The remaining notes are on the crystal's structure and ground state.", "The gap of a halide in r²SCAN+rVV10 is typically 25 to 35% too narrow, by our tests."], "structure": {"cell": {"a": 4.329, "b": 14.129, "c": 6.049}, "sites": [["In", "4c", 0, 0.1669, 0.25], ["Sn", "4c", 0, 0.4262, 0.25], ["F", "4c", 0, 0.8889, 0.25], ["F", "8f", 0, 0.315, 0.0282]], "relaxed_in": "r²SCAN+rVV10", "starting_structure": "a calculated one from the Alexandria database"}, "values": {"refractive_index_at_long_wavelengths": 2.12, "electronic_permittivity": 4.5, "refractive_index_at_589_nm": 2.31, "refractive_index_at_589_nm_by_polarisation": {"along a": 2.16, "along b": 2.16, "along c": 2.59}, "birefringence_at_long_wavelengths": 0.217, "birefringence_at_589_nm": 0.426, "abbe_number": null, "onset_of_direct_absorption_at_1_per_μm_eV": 2.52, "onset_above_band_gap_eV": 0.22, "onset_of_direct_absorption_at_10_per_μm_eV": 2.81, "direct_absorption_at_589_nm_per_μm": 0, "efficiency_of_an_ideal_solar_cell_0.5_μm_thick_by_direct_absorption_percent": 10.9}, "ground_state": {"method": "r²SCAN+rVV10", "program": "dft", "energy_above_hull_meV_per_atom": 106, "magnetic_order": "none"}, "notes_on_the_results": {"notes": ["Every transition is moved up by 0.49 eV, which makes the least direct gap 2.49 eV, as in HSE06. The band gap in HSE06 is 2.30 eV, and without phonons nothing is absorbed between the two.", "The transition across r²SCAN+rVV10's least direct gap, at a point near k = (0, 0.42, 0), is forbidden or nearly so: its Kane energy 2|p|²/m is under 0.01 eV. The first transition at that point whose mean Kane energy is 1 eV or more lies 0.97 eV higher.", "Some polarisation reaches 1 per μm at 2.50 eV, and at 3.33 eV all of them do, a spread of 0.83 eV. By axis, it is first reached at 3.00 eV along a, 3.33 eV along b and 2.50 eV along c.", "Up to 9 eV, the mean ε₂, smoothed by 0.1 eV, has peaks of 3.8 at 3.5 eV, 5.9 at 4.9 eV and 5.5 at 5.9 eV.", "The mean index rises by 0.2953 from 656 to 486 nm, for an Abbe number of 4.5, which doesn't count, since the crystal absorbs at or near those wavelengths.", "Sunlight (AM1.5G) offers 8.9 mA/cm² above the band gap of 2.30 eV, of which a film 500 nm thick on a mirror, with no reflection at its front, absorbs 5.9 by direct transitions. With only the radiative loss of a perfect absorber with that gap, a film's efficiency would be 10.9%."]}, "run_times": {"this_property": ["HSE06 single point with band energies (10 atoms, 48 k-points, bands at 3 k-points): 17 s on 16 vCPUs (AMD EPYC).", "r²SCAN+rVV10 single point with independent-particle optics (10 atoms, 120 k-points, 60-point k-mesh for the optics, 85 bands, k·p interpolation between the k-points): 29 s on 4 vCPUs (AMD EPYC).", "r²SCAN+rVV10 single point with independent-particle optics (10 atoms, 120 k-points, 1 k-point for the optics, 17 empty bands): 18 s on 4 vCPUs (AMD EPYC).", "Together these used 7.7 vCPU-minutes."]}}